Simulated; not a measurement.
{"formula": "Cs2Te2", "space_group": "Pbam", "property": "Raman spectrum", "method": {"name": "harmonic modes at Γ, from force constants by displacements in r²SCAN+rVV10, and Born charges and Raman tensors by perturbation theory in r²SCAN, with Placzek's formula for a powder's areas at 532 nm and 300 K, off resonance", "program": "Our DFT code, with our own scripts for the modes, their symmetries and their areas", "known_error": "In our tests on 40 insulators, half of 110 measured Raman lines were met within 1.4%, and nine in ten within 7%; the line of largest area was the one that is measured strongest in 8 of 10 crystals (whose spectra we took from memory), and no efficiency was set against a measured one."}, "notes": ["Strongest means of largest area. Widths aren't calculated, and a narrow line may stand taller.", "Only a few kinds of bond are examined in naming a mode's motion, so it may also stretch others.", "The values leave out spin–orbit coupling.", "The remaining notes are on the crystal's structure and ground state.", "The gap in r²SCAN+rVV10 is typically 20 to 30% too narrow, by our tests."], "caution": "Some of these results are doubtful; see the notes after them.", "structure": {"cell": {"a": 6.075, "b": 11.538, "c": 4.993}, "sites": [["Cs", "4g", 0.1645, 0.1379, 0], ["Te", "4h", 0.1374, 0.4024, 0.5]], "relaxed_in": "r²SCAN+rVV10", "starting_structure": "a calculated one from the Materials Project"}, "values": {"lines_allowed_by_symmetry": 12, "strongest_line_cm-1": 174, "strongest_line_percent_of_area": 44, "strongest_line_efficiency_1e-9_per_cm_per_sr": 7300, "total_efficiency_1e-9_per_cm_per_sr": 17000, "lines": [{"frequency_cm-1": 44, "symmetry": "B2g", "area_percent_of_strongest": null, "kinetic_energy_and_motion": "Cs 76%, Te 24%"}, {"frequency_cm-1": 48, "symmetry": "B3g", "area_percent_of_strongest": null, "kinetic_energy_and_motion": "Cs 100%"}, {"frequency_cm-1": 49, "symmetry": "Ag", "area_percent_of_strongest": null, "kinetic_energy_and_motion": "Cs 70%, Te 30%"}, {"frequency_cm-1": 57, "symmetry": "B1g", "area_percent_of_strongest": 18, "kinetic_energy_and_motion": "Cs 54%, Te 46%"}, {"frequency_cm-1": 63, "symmetry": "Ag", "area_percent_of_strongest": 2, "kinetic_energy_and_motion": "Cs 64%, Te 36%"}, {"frequency_cm-1": 69, "symmetry": "B3g", "area_percent_of_strongest": 1, "kinetic_energy_and_motion": "Te 100%; turns Te₂ groups"}, {"frequency_cm-1": 72, "symmetry": "B1g", "area_percent_of_strongest": 11, "kinetic_energy_and_motion": "Cs 79%, Te 21%"}, {"frequency_cm-1": 73, "symmetry": "B2g", "area_percent_of_strongest": "<1", "kinetic_energy_and_motion": "Te 76%, Cs 24%; turns Te₂ groups"}, {"frequency_cm-1": 82, "symmetry": "B1g", "area_percent_of_strongest": 2, "kinetic_energy_and_motion": "Cs 67%, Te 33%"}, {"frequency_cm-1": 83, "symmetry": "Ag", "area_percent_of_strongest": 3, "kinetic_energy_and_motion": "Cs 66%, Te 34%"}, {"frequency_cm-1": 171, "symmetry": "B1g", "area_percent_of_strongest": 89, "kinetic_energy_and_motion": "Te 100%; stretches Te–Te"}, {"frequency_cm-1": 174, "symmetry": "Ag", "area_percent_of_strongest": 100, "kinetic_energy_and_motion": "Te 100%; stretches Te–Te"}], "optical_modes_by_where_symmetry_allows_them": {"Raman": "4Ag + 4B1g + 2B2g + 2B3g", "infrared": "B1u + 3B2u + 3B3u", "neither Raman nor infrared": "2Au"}, "mean_electronic_permittivity": 5.03}, "ground_state": {"method": "r²SCAN+rVV10", "program": "our DFT code", "energy_above_hull_meV_per_atom": 0, "magnetic_order": "none"}, "notes_on_the_results": {"notes": ["Its lines under 50 cm⁻¹ aren't counted among the strongest, in the shares or in the efficiencies. They lie close to the laser's own line, and their areas go nearly as the inverse square of an unsure frequency. As calculated, and in percent of the strongest line above 50 cm⁻¹, those areas are 2 at 44, under 1 at 48 and 5 at 49 cm⁻¹.", "The line at 171 cm⁻¹ is 89% as strong as the strongest, so a small error could make them change places.", "In the vibration at 174 cm⁻¹, with the largest move of an atom taken as 0.1 Å, the first-order changes of length include +0.20 Å for Te–Te (2.80 Å long) and −0.07 to +0.04 Å for Cs–Te (3.83 to 4.09 Å long, and changing most at 3.95).", "With a least direct gap of only 1.40 eV in r²SCAN+rVV10, the Raman strengths are rough, and in our test a gap of 1.2 eV gave ZnO the wrong strongest line. They grow fast as a gap narrows, so any error in the gap shows in them, and a laser of 2.33 eV that is near the real gap, or above it, gives other strengths, by resonance.", "A separate calculation of its harmonic spectrum, by frozen waves, found no imaginary mode at its own wavevectors.", "The remaining notes are on the crystal's structure and ground state.", "Only estimates put some other structures of this formula higher, so one may still be lower. They rest on stored DFT results in our DFT code's r²SCAN and VASP's r²SCAN, shifted by a fit to the scale of our DFT code's r²SCAN+rVV10. Only the shift depends on structures that a learned potential relaxed."]}, "run_times": {"this_property": ["Our DFT code, r²SCAN+rVV10 finite-difference Γ-point phonons with their ground state (8 atoms, 64 k-points): 29 s on 16 vCPUs (AMD EPYC).", "Our DFT code, r²SCAN DFPT permittivity and Born charges with their ground state (8 atoms, 64 k-points, further k-points of its own for the field's response): 33 s on 16 vCPUs (AMD EPYC).", "Our DFT code, r²SCAN DFPT Raman tensors and χ⁽²⁾ with their ground state (8 atoms, 40 k-points, 126-point k-mesh for the density and further k-points of its own for the field's response): 3.5 min on 16 vCPUs (Intel Xeon).", "Together these used 72 vCPU-minutes."]}}